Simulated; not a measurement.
{"formula": "BaPt2S3", "space_group": "P4_12_12", "property": "refractive index and optical absorption", "method": {"name": "r²SCAN by independent particles, moved to HSE06's gap, without excitons, local fields, phonons or spin–orbit coupling", "program": "dft", "known_error": "In our tests on 54 crystals with direct gaps over 1.2 eV, it missed the refractive index measured below the gap by 3% on average, while Abbe numbers were about a quarter too high, and absorption near the edge was often only half the measured."}, "notes": ["If p, d or f levels of Pt form a band edge, spin–orbit coupling mixes them, which can brighten a weak or forbidden transition, though not one that parity forbids, and can shrink the spread between polarisations.", "The onsets share the error of HSE06's gap. In our tests on nine compounds of Pd, Pt or Ir without moments, none an oxide, fluoride or chloride, HSE06 missed the measured gap by 0.3 eV on average, either way.", "The remaining notes are on the crystal's structure and ground state.", "The gap in r²SCAN is typically 20 to 30% too narrow, by our tests."], "structure": {"cell": {"a": 11.127, "c": 13.214}, "sites": [["Ba", "4a", 0.1057, 0.1057, 0], ["Ba", "8b", 0.1015, 0.6777, 0.9983], ["Pt", "4a", 0.3865, 0.3865, 0], ["Pt", "4a", 0.6108, 0.6108, 0], ["Pt", "8b", 0.0399, 0.3652, 0.1164], ["Pt", "8b", 0.1426, 0.2309, 0.3679], ["S", "4a", 0.9018, 0.9018, 0], ["S", "8b", 0.0946, 0.0984, 0.761], ["S", "8b", 0.105, 0.6756, 0.2314], ["S", "8b", 0.1118, 0.6801, 0.731], ["S", "8b", 0.1141, 0.6786, 0.4978]], "relaxed_in": "r²SCAN", "starting_structure": "a calculated one from the Materials Project"}, "values": {"refractive_index_at_long_wavelengths": 2.85, "electronic_permittivity": 8.14, "refractive_index_at_589_nm": 3.19, "refractive_index_at_589_nm_by_polarisation": {"across c": 3.21, "along c": 3.14}, "birefringence_at_long_wavelengths": 0.053, "birefringence_at_589_nm": 0.07, "abbe_number": null, "onset_of_direct_absorption_at_1_per_μm_eV": 2.49, "onset_above_band_gap_eV": 0.18, "onset_of_direct_absorption_at_10_per_μm_eV": 2.87, "direct_absorption_at_589_nm_per_μm": 0, "efficiency_of_an_ideal_solar_cell_0.5_μm_thick_by_direct_absorption_percent": 12.1}, "ground_state": {"method": "r²SCAN", "program": "dft", "energy_above_hull_meV_per_atom": 0, "magnetic_order": "none"}, "notes_on_the_results": {"notes": ["Every transition is moved up by 0.72 eV, which makes the least direct gap 2.38 eV, as in HSE06. The band gap in HSE06 is 2.32 eV, and without phonons nothing is absorbed between the two.", "The transition across r²SCAN's least direct gap, at Γ, is weak: its Kane energy 2|p|²/m is 0.01 eV, as a mean over polarisations (0.00 across c and 0.04 along c). That is summed over the 2 transitions within about 0.03 eV of the lowest. The first transition at that point whose mean Kane energy is 1 eV or more lies 0.73 eV higher.", "Some polarisation reaches 1 per μm at 2.46 eV, and at 2.58 eV all of them do, a spread of 0.12 eV. By axis, it is first reached at 2.46 eV across c and 2.58 eV along c.", "Up to 9 eV, the mean ε₂, smoothed by 0.1 eV, has a peak of 12 at 3.8 eV.", "The mean index rises by 0.4320 from 656 to 486 nm, for an Abbe number of 5.1, which doesn't count, since the crystal absorbs at or near those wavelengths.", "Sunlight (AM1.5G) offers 8.7 mA/cm² above the band gap of 2.32 eV, of which a film 500 nm thick on a mirror, with no reflection at its front, absorbs 6.5 by direct transitions. With only the radiative loss of a perfect absorber with that gap, a film's efficiency would be 12.1%."]}, "run_times": {"this_property": ["HSE06 single point (72 atoms, 4 k-points): 50 s on 32 vCPUs (AMD EPYC).", "r²SCAN single point with independent-particle optics (72 atoms, 3×3×3 k-mesh, 866 bands, k·p interpolation between the k-points): 4.9 min on 16 vCPUs (Intel Xeon).", "r²SCAN single point with independent-particle optics (72 atoms, 3×3×3 k-mesh, 1 k-point for the optics, 299 empty bands): 5.6 min on 16 vCPUs (Intel Xeon).", "Together these used 3.2 vCPU-hours."]}}